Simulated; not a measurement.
{"formula": "Ti6CoBi2", "space_group": "P-62m", "property": "magnetic moments under pressure", "method": {"name": "r²SCAN, from cells of slightly less and more volume with the shape and atoms relaxed, at 0 K", "program": "dft", "known_error": "In our tests of r²SCAN on three strongly magnetic metals, the net moment's fall with pressure was within 12% of the measured one in two of them, but three times too small in YFe₂, and in 29 crystals whose d ln m/d ln V was 1 or more, another meta-GGA found no magnetic order in half, and typically differed by a factor of two in the rest."}, "notes": ["The values leave out spin–orbit coupling.", "The remaining notes are on the crystal's structure and ground state.", "r²SCAN puts the magnetic metals Cr, Fe and Co too low in energy beside many of their compounds, so one that has been made can seem unstable, most of all where that element is among its competing phases.", "r²SCAN can give a metal moments that are too large, or that the real one lacks, and can choose the wrong order."], "caution": "The crystal's structure or ground state is in some doubt; see the notes after the results.", "values": {"log_moment_slope_with_log_volume": 4.27, "hydrostatic_bulk_modulus_GPa": 105}, "structure": {"cell": {"a": 7.389, "c": 3.49}, "sites": [["Ti", "3f", 0.378, 0, 0], ["Ti", "3g", 0.7702, 0, 0.5], ["Co", "1a", 0, 0, 0], ["Bi", "2d", "1/3", "2/3", 0.5]], "relaxed_in": "r²SCAN", "starting_structure": "a calculated one from the Alexandria database"}, "ground_state": {"method": "r²SCAN", "program": "dft", "energy_above_hull_meV_per_atom": 35, "magnetic_order": "antiferromagnetic"}, "notes_on_the_results": {"notes": ["With 2% less and more volume (steps of 0.02 in ln V), and the shape and atoms relaxed, in the same magnetic order, the pressure changes by +2.20 and −2.00 GPa, which is a bulk modulus of 105 GPa. Each 1% of volume changes a by 0.28% and c by 0.43%.", "The integral of the spin density's size, which is 0.44 μB per atom, changes by −8.89% when squeezed and by +8.19% when stretched, so d ln m/d ln V is 4.27.", "The remaining notes are on the crystal's structure and ground state.", "In its magnetic order, a distortion strains the crystal by up to 0.3% and shifts atoms by up to 0.02 Å, which is averaged out in the structure that is given."]}, "run_times": {"this_property": ["r²SCAN relaxation in a fixed cell, 6 runs (18 atoms, 256 k-points, spin-polarised): from 78 s (3 steps) to 3.7 min (4 steps) on 16 vCPUs, summing to 15 min."]}}